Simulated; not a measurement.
{"material": "amorphous B₀.₅Si₀.₅N₁.₁₇ on SiGe", "family": "amorphous insulators on silicon, germanium and other cubic channels", "design": {"channel": "SiGe", "host": "Si", "guest": "B", "share": 0.5, "nitrogen": 1}, "what": "one periodic stack of amorphous B₀.₅Si₀.₅N₁.₁₇ and SiGe(001), with two interfaces", "formula": "B40Ge44N104Si84", "method": "A stack is periodic, with two abrupt interfaces on SiGe(001), and has no native oxide, interlayer, hydrogen or fixed charge. The insulator has just enough extra anions to take the electrons of the faces' cut bonds. The channel is an unstrained, ordered cell of eight atoms, and not a random alloy. The insulator was melted and quenched between the faces by the learned potential PET-MAD, with every mass set to 25 u, under restraints that keep the channel whole, its back bonds free of anions, the anions apart and the film unpolarised. Then r²SCAN relaxed it for up to about eight steps at one k-point, with the channel's inner planes held, and lined up the two sides by the potentials at their atoms. The insulator's edges are medians over 5 cells of the glass alone, which PET-MAD quenched and r²SCAN relaxed. They are from PBE0 with 1/ε∞ of exact exchange, in one snapshot of PET-MAD's zero-point and 300 K vibrations. The channel's edges are HSE06's at r²SCAN's lattice, with the valence edge raised as spin–orbit coupling raises r²SCAN's. The code is our DFT code, but for the channel's lattice and spin–orbit shift and the glass's ε∞, which are VASP's.", "check_against_measurements": {"summary": "This method failed its check, against internal photoemission from one group on 12 channels and photoemission from seven groups on silicon. Between channels, a change in the insulator's conduction edge over the channel's valence edge was 0.68 eV off (root mean square), where 0.5 was allowed and predicting no change gives 0.70. A change of insulator was 0.69 eV off for electrons, against 0.64, and 0.87 for holes, against 0.92. Without silica, both were about twice as far off as predicting no change. Against internal photoemission, the conduction edges of insulators other than silica lay 0.5 eV too low on silicon, on average, and 0.5 eV too high on germanium. Barriers for holes were 0.7 eV too high on average, and Al₂O₃'s and HfO₂'s on silicon 0.9 to 2.3 eV too high. Nine of the alloy channels weren't compared, SiGe among them. The channel's gap, which the barrier for electrons subtracts, is unchecked, as are the density, the permittivity and the bonds.", "properties": {}}, "caveats": ["The potential feels no long-range field, and it sets where the ions near the interface end up, and so the interface's dipole. Melting eight pairs again in r²SCAN moved their mean barriers by up to 0.7 eV, and the standard errors leave that out.", "A stack has a gap if r²SCAN gives it over 0.3 eV at its one k-point. The others are averaged in, and the mean is unsound if they are the majority.", "By our own rule, a cell is partly crystallised if its cations' strongest Bragg peak is over half a perfect crystal's. Glassy ones have 0.15 to 0.4 of it, and some lie between.", "The hybrid's gaps of these glasses can miss those of real films by about 2 eV either way. Silica's is 9.9 eV against a measured 8.9 (Afanas'ev and Stesmans, 2000)."], "this_stack": {"electron_barrier_ev": null, "hole_barrier_ev": null, "r2scan_gap_at_one_k_point_ev": 0.051}, "mean_of_all_stacks": {"electron_barrier_ev": null, "hole_barrier_ev": null, "percent_with_a_gap": 0.0}, "partly_crystallised": false, "strongest_bragg_peak_of_the_cations": 0.11, "mean_atom_of_the_channel_faces": {"bonds_to_insulator_anions": 1.938, "bonds_to_insulator_cations": 0.312, "bonds_along_the_face": 0.0, "share_with_under_four_bonds": 0.0}, "largest_force_left_ev_angstrom": 0.107, "quench_ps": 14.1, "structure_from_learned_potential": {"lattice_angstrom": [[11.106, 0.0, 0.0], [0.0, 11.106, 0.0], [0.0, 0.0, 31.942]], "sites_fractional": [["Si", 0.0069, 0.9972, 0.4439], ["Ge", 0.2988, 0.2771, 0.4306], ["Si", 0.9996, 0.5045, 0.4356], ["Ge", 0.2944, 0.818, 0.4377], ["Si", 0.5285, 0.9919, 0.4245], ["Ge", 0.7813, 0.3012, 0.434], ["Si", 0.4911, 0.4956, 0.4475], ["Ge", 0.7934, 0.7761, 0.4286], ["Si", 0.1303, 0.3811, 0.3946], ["Ge", 0.4081, 0.1347, 0.3861], ["Si", 0.1327, 0.8958, 0.3935], ["Ge", 0.3855, 0.6328, 0.3996], ["Si", 0.6216, 0.396, 0.3942], ["Ge", 0.8971, 0.1394, 0.3975], ["Si", 0.6385, 0.8646, 0.3835], ["Ge", 0.8994, 0.6275, 0.3872], ["Si", 0.0128, 0.2553, 0.3492], ["Ge", 0.2562, 0.0142, 0.348], ["Si", 0.0178, 0.763, 0.3476], ["Ge", 0.2523, 0.5112, 0.3512], ["Si", 0.5198, 0.2667, 0.3456], ["Ge", 0.7598, 0.013, 0.349], ["Si", 0.503, 0.7436, 0.3476], ["Ge", 0.7507, 0.5095, 0.3484], ["Si", 0.1223, 0.125, 0.3042], ["Ge", 0.3778, 0.375, 0.3042], ["Si", 0.1223, 0.625, 0.3042], ["Ge", 0.3778, 0.875, 0.3042], ["Si", 0.6223, 0.125, 0.3042], ["Ge", 0.8778, 0.375, 0.3042], ["Si", 0.6223, 0.625, 0.3042], ["Ge", 0.8778, 0.875, 0.3042], ["Si", 0.0027, 0.0, 0.2608], ["Ge", 0.2472, 0.25, 0.2608], ["Si", 0.0027, 0.5, 0.2608], ["Ge", 0.2472, 0.75, 0.2608], ["Si", 0.5027, 0.0, 0.2608], ["Ge", 0.7472, 0.25, 0.2608], ["Si", 0.5027, 0.5, 0.2608], ["Ge", 0.7472, 0.75, 0.2608], ["Si", 0.1223, 0.375, 0.2173], ["Ge", 0.3778, 0.125, 0.2173], ["Si", 0.1223, 0.875, 0.2173], ["Ge", 0.3778, 0.625, 0.2173], ["Si", 0.6223, 0.375, 0.2173], ["Ge", 0.8778, 0.125, 0.2173], ["Si", 0.6223, 0.875, 0.2173], ["Ge", 0.8778, 0.625, 0.2173], ["Si", 0.0027, 0.25, 0.1738], ["Ge", 0.2472, 0.0, 0.1738], ["Si", 0.0027, 0.75, 0.1738], ["Ge", 0.2472, 0.5, 0.1738], ["Si", 0.5027, 0.25, 0.1738], ["Ge", 0.7472, 0.0, 0.1738], ["Si", 0.5027, 0.75, 0.1738], ["Ge", 0.7472, 0.5, 0.1738], ["Si", 0.1223, 0.125, 0.1304], ["Ge", 0.3778, 0.375, 0.1304], ["Si", 0.1223, 0.625, 0.1304], ["Ge", 0.3778, 0.875, 0.1304], ["Si", 0.6223, 0.125, 0.1304], ["Ge", 0.8778, 0.375, 0.1304], ["Si", 0.6223, 0.625, 0.1304], ["Ge", 0.8778, 0.875, 0.1304], ["Si", 0.0001, 0.0008, 0.0891], ["Ge", 0.2537, 0.2444, 0.0906], ["Si", 0.9936, 0.5083, 0.0859], ["Ge", 0.2434, 0.7543, 0.0851], ["Si", 0.505, 0.9946, 0.0818], ["Ge", 0.7425, 0.2503, 0.087], ["Si", 0.4976, 0.5062, 0.0891], ["Ge", 0.7389, 0.7595, 0.0838], ["Si", 0.1197, 0.3671, 0.0532], ["Ge", 0.3751, 0.1273, 0.0435], ["Si", 0.1072, 0.8762, 0.0436], ["Ge", 0.3788, 0.628, 0.0429], ["Si", 0.6148, 0.3822, 0.0472], ["Ge", 0.8762, 0.1224, 0.0458], ["Si", 0.5819, 0.8883, 0.0171], ["Ge", 0.8743, 0.6377, 0.0382], ["Si", 0.0238, 0.2338, 0.0082], ["Ge", 0.2171, 0.0231, 0.0041], ["Si", 0.9987, 0.7687, 0.9891], ["Ge", 0.2486, 0.4775, 0.0084], ["Si", 0.4746, 0.2811, 0.0043], ["Ge", 0.7803, 0.9672, 0.0027], ["Si", 0.524, 0.6872, 0.9903], ["Ge", 0.7386, 0.4955, 1.0], ["Si", 0.4869, 0.9086, 0.7825], ["N", 0.1872, 0.4656, 0.9463], ["B", 0.6755, 0.6053, 0.6894], ["Si", 0.9612, 0.5669, 0.5694], ["N", 0.3178, 0.3029, 0.9078], ["N", 0.3868, 0.5501, 0.6674], ["Si", 0.45, 0.723, 0.9015], ["N", 0.3851, 0.8058, 0.6852], ["N", 0.7465, 0.5273, 0.5305], ["B", 0.3311, 0.2884, 0.7468], ["N", 0.4644, 0.3378, 0.6435], ["Si", 0.5233, 0.8065, 0.66], ["N", 0.5366, 0.9097, 0.5756], ["N", 0.9798, 0.75, 0.7152], ["N", 0.9399, 0.9629, 0.6944], ["N", 0.0905, 0.8794, 0.5657], ["B", 0.6842, 0.7855, 0.7575], ["N", 0.7076, 0.4212, 0.853], ["N", 0.4022, 0.3751, 0.4662], ["N", 0.5926, 0.9452, 0.6593], ["N", 0.7245, 0.6596, 0.8385], ["B", 0.1493, 0.1606, 0.4975], ["N", 0.8115, 0.3107, 0.7181], ["B", 0.5003, 0.651, 0.7812], ["N", 0.8988, 0.3122, 0.8462], ["Si", 0.4145, 0.4356, 0.812], ["N", 0.5267, 0.5468, 0.8079], ["B", 0.8055, 0.7738, 0.5602], ["N", 0.9087, 0.457, 0.9186], ["N", 0.6522, 0.0404, 0.4529], ["B", 0.1025, 0.5127, 0.635], ["N", 0.0642, 0.2651, 0.5993], ["B", 0.7521, 0.4232, 0.7292], ["N", 0.5139, 0.1144, 0.9003], ["Si", 0.3885, 0.9766, 0.5813], ["Si", 0.8432, 0.9882, 0.7379], ["N", 0.0417, 0.0497, 0.6312], ["N", 0.3245, 0.9163, 0.7705], ["Si", 0.1284, 0.9306, 0.6164], ["N", 0.3835, 0.3144, 0.558], ["N", 0.084, 0.2547, 0.5184], ["B", 0.562, 0.5046, 0.9285], ["B", 0.0256, 0.2211, 0.5583], ["Si", 0.7479, 0.938, 0.4808], ["N", 0.1193, 0.5766, 0.8735], ["N", 0.7224, 0.086, 0.6034], ["Si", 0.5743, 0.0753, 0.9484], ["B", 0.261, 0.9616, 0.9172], ["N", 0.1121, 0.1381, 0.9775], ["N", 0.8267, 0.8607, 0.8825], ["N", 0.665, 0.4744, 0.697], ["B", 0.0292, 0.5918, 0.8447], ["N", 0.7579, 0.261, 0.9228], ["N", 0.8829, 0.9091, 0.4551], ["Si", 0.1696, 0.9211, 0.5209], ["Si", 0.622, 0.5502, 0.8502], ["N", 0.3025, 0.2818, 0.7029], ["N", 0.8559, 0.8906, 0.5703], ["N", 0.09, 0.2659, 0.896], ["N", 0.5505, 0.5859, 0.4824], ["N", 0.7812, 0.4655, 0.7728], ["B", 0.8846, 0.5852, 0.6512], ["B", 0.7679, 0.1776, 0.6297], ["N", 0.1367, 0.9704, 0.8168], ["N", 0.1013, 0.5735, 0.5947], ["N", 0.9536, 0.6034, 0.8152], ["N", 0.1902, 0.4139, 0.6422], ["N", 0.0912, 0.7015, 0.9561], ["N", 0.9218, 0.71, 0.552], ["N", 0.2879, 0.5307, 0.8214], ["B", 0.0117, 0.0312, 0.8069], ["B", 0.7547, 0.2106, 0.7447], ["N", 0.2788, 0.1798, 0.4843], ["B", 0.8153, 0.2677, 0.6766], ["Si", 0.7098, 0.7873, 0.8666], ["N", 0.7226, 0.2908, 0.6445], ["N", 0.7191, 0.8908, 0.7351], ["Si", 0.8202, 0.0402, 0.565], ["Si", 0.0627, 0.6238, 0.7081], ["N", 0.1996, 0.4506, 0.5386], ["Si", 0.2792, 0.9089, 0.6708], ["N", 0.3401, 0.1812, 0.7725], ["B", 0.8524, 0.7069, 0.7176], ["N", 0.9719, 0.3401, 0.9738], ["N", 0.4948, 0.7267, 0.6128], ["N", 0.4385, 0.2992, 0.8364], ["N", 0.5966, 0.5077, 0.6113], ["N", 0.5361, 0.5839, 0.8939], ["N", 0.2838, 0.9339, 0.617], ["Si", 0.466, 0.2684, 0.8894], ["Si", 0.0505, 0.391, 0.9296], ["N", 0.7312, 0.0407, 0.9465], ["N", 0.8805, 0.4251, 0.4565], ["Si", 0.3319, 0.4013, 0.6678], ["B", 0.5684, 0.7847, 0.5821], ["Si", 0.1728, 0.6284, 0.9221], ["N", 0.0084, 0.5533, 0.6646], ["N", 0.6792, 0.7184, 0.5642], ["B", 0.2837, 0.1756, 0.6767], ["B", 0.6395, 0.2866, 0.9406], ["N", 0.5678, 0.8243, 0.882], ["Si", 0.6543, 0.1447, 0.4949], ["B", 0.1288, 0.6956, 0.4795], ["Si", 0.7766, 0.3454, 0.8092], ["B", 0.9883, 0.1603, 0.6126], ["N", 0.3595, 0.3716, 0.9821], ["B", 0.3194, 0.4273, 0.5569], ["B", 0.4037, 0.8883, 0.9525], ["N", 0.3734, 0.9058, 0.902], ["B", 0.226, 0.2504, 0.8824], ["N", 0.3086, 0.9849, 0.535], ["Si", 0.6315, 0.9978, 0.7116], ["N", 0.3043, 0.6562, 0.8917], ["B", 0.996, 0.2343, 0.8543], ["N", 0.5076, 0.9601, 0.9742], ["B", 0.9553, 0.0542, 0.664], ["N", 0.7157, 0.7813, 0.4831], ["Si", 0.4897, 0.9674, 0.8732], ["Si", 0.6108, 0.3972, 0.6508], ["N", 0.5843, 0.2126, 0.9733], ["Si", 0.5894, 0.0175, 0.6112], ["N", 0.1636, 0.566, 0.7362], ["Si", 0.831, 0.4114, 0.5072], ["B", 0.0893, 0.3861, 0.5285], ["N", 0.7438, 0.1011, 0.7184], ["N", 0.9212, 0.0867, 0.9208], ["N", 0.4977, 0.1513, 0.5036], ["N", 0.4355, 0.7528, 0.9541], ["B", 0.227, 0.9303, 0.7943], ["Si", 0.0711, 0.1183, 0.9254], ["N", 0.9331, 0.1387, 0.5689], ["B", 0.8081, 0.1421, 0.9305], ["B", 0.1566, 0.0715, 0.8498], ["B", 0.9703, 0.8291, 0.5622], ["N", 0.9251, 0.004, 0.7793], ["Si", 0.4013, 0.2729, 0.507], ["N", 0.5054, 0.0045, 0.7396], ["Si", 0.8147, 0.6049, 0.7961], ["Si", 0.3795, 0.0501, 0.4926], ["Si", 0.7137, 0.563, 0.5826], ["N", 0.196, 0.7954, 0.4892], ["N", 0.7219, 0.2261, 0.7857], ["N", 0.3949, 0.6395, 0.7542], ["B", 0.1688, 0.2975, 0.6232], ["N", 0.3398, 0.5385, 0.58], ["N", 0.8928, 0.8742, 0.971], ["N", 0.9697, 0.4425, 0.5354], ["N", 0.7395, 0.0381, 0.521], ["N", 0.2782, 0.9403, 0.9611], ["N", 0.5647, 0.7701, 0.7774], ["N", 0.0999, 0.0348, 0.4892], ["N", 0.3545, 0.4042, 0.7638], ["N", 0.7824, 0.7006, 0.7565], ["N", 0.4944, 0.9945, 0.8237], ["Si", 0.2783, 0.5407, 0.7668], ["N", 0.1647, 0.0279, 0.8975], ["B", 0.2077, 0.5411, 0.5715], ["N", 0.7351, 0.2805, 0.4921], ["N", 0.1291, 0.8555, 0.6662], ["Si", 0.4513, 0.577, 0.6167], ["B", 0.2953, 0.3764, 0.9436], ["Si", 0.8523, 0.942, 0.9237], ["N", 0.035, 0.1263, 0.8384], ["B", 0.0187, 0.8589, 0.6925], ["N", 0.266, 0.2088, 0.6315], ["N", 0.8874, 0.1704, 0.6528], ["Si", 0.4034, 0.2392, 0.6074], ["N", 0.8036, 0.6463, 0.6812], ["B", 0.2472, 0.5905, 0.858], ["Si", 0.3609, 0.0519, 0.7435], ["N", 0.0751, 0.6007, 0.4663], ["N", 0.8499, 0.5521, 0.6086], ["Si", 0.4232, 0.6621, 0.7032], ["Si", 0.6648, 0.6489, 0.5057], ["B", 0.3487, 0.2068, 0.8186], ["N", 0.6017, 0.5617, 0.9693], ["N", 0.2935, 0.0542, 0.6946], ["N", 0.466, 0.1037, 0.5998], ["Si", 0.8164, 0.3707, 0.8861], ["N", 0.577, 0.6885, 0.6902], ["N", 0.4061, 0.9423, 0.4558], ["B", 0.8732, 0.4151, 0.9612], ["N", 0.5584, 0.3725, 0.9203], ["N", 0.2547, 0.1731, 0.8474]]}, "structure_after_r2scan": {"lattice_angstrom": [[11.106, 0.0, 0.0], [0.0, 11.106, 0.0], [0.0, 0.0, 31.942]], "sites_fractional": [["Si", 0.9996, 0.9893, 0.443], ["Ge", 0.2924, 0.2702, 0.4298], ["Si", 0.9924, 0.4966, 0.4348], ["Ge", 0.2874, 0.8107, 0.4371], ["Si", 0.5209, 0.9855, 0.4233], ["Ge", 0.7751, 0.2943, 0.4332], ["Si", 0.4847, 0.4892, 0.447], ["Ge", 0.7881, 0.769, 0.4279], ["Si", 0.1264, 0.376, 0.3942], ["Ge", 0.4031, 0.1305, 0.3857], ["Si", 0.1278, 0.8896, 0.393], ["Ge", 0.3801, 0.628, 0.3997], ["Si", 0.6174, 0.3905, 0.3942], ["Ge", 0.8931, 0.1354, 0.3976], ["Si", 0.6344, 0.8594, 0.3827], ["Ge", 0.8952, 0.6219, 0.3865], ["Si", 0.0089, 0.2518, 0.3488], ["Ge", 0.2523, 0.0094, 0.3476], ["Si", 0.0137, 0.7591, 0.3471], ["Ge", 0.2493, 0.5078, 0.3507], ["Si", 0.516, 0.2634, 0.3454], ["Ge", 0.7568, 0.0094, 0.349], ["Si", 0.4987, 0.7394, 0.3471], ["Ge", 0.7463, 0.5049, 0.3479], ["Si", 0.1223, 0.125, 0.3042], ["Ge", 0.3778, 0.375, 0.3042], ["Si", 0.1223, 0.625, 0.3042], ["Ge", 0.3778, 0.875, 0.3042], ["Si", 0.6223, 0.125, 0.3042], ["Ge", 0.8778, 0.375, 0.3042], ["Si", 0.6223, 0.625, 0.3042], ["Ge", 0.8778, 0.875, 0.3042], ["Si", 0.0027, 0.0, 0.2608], ["Ge", 0.2472, 0.25, 0.2608], ["Si", 0.0027, 0.5, 0.2608], ["Ge", 0.2472, 0.75, 0.2608], ["Si", 0.5027, 0.0, 0.2608], ["Ge", 0.7472, 0.25, 0.2608], ["Si", 0.5027, 0.5, 0.2608], ["Ge", 0.7472, 0.75, 0.2608], ["Si", 0.1223, 0.375, 0.2173], ["Ge", 0.3778, 0.125, 0.2173], ["Si", 0.1223, 0.875, 0.2173], ["Ge", 0.3778, 0.625, 0.2173], ["Si", 0.6223, 0.375, 0.2173], ["Ge", 0.8778, 0.125, 0.2173], ["Si", 0.6223, 0.875, 0.2173], ["Ge", 0.8778, 0.625, 0.2173], ["Si", 0.0027, 0.25, 0.1738], ["Ge", 0.2472, 0.0, 0.1738], ["Si", 0.0027, 0.75, 0.1738], ["Ge", 0.2472, 0.5, 0.1738], ["Si", 0.5027, 0.25, 0.1738], ["Ge", 0.7472, 0.0, 0.1738], ["Si", 0.5027, 0.75, 0.1738], ["Ge", 0.7472, 0.5, 0.1738], ["Si", 0.1223, 0.125, 0.1304], ["Ge", 0.3778, 0.375, 0.1304], ["Si", 0.1223, 0.625, 0.1304], ["Ge", 0.3778, 0.875, 0.1304], ["Si", 0.6223, 0.125, 0.1304], ["Ge", 0.8778, 0.375, 0.1304], ["Si", 0.6223, 0.625, 0.1304], ["Ge", 0.8778, 0.875, 0.1304], ["Si", 0.9998, 0.9989, 0.088], ["Ge", 0.255, 0.2429, 0.0905], ["Si", 0.9949, 0.5045, 0.0864], ["Ge", 0.2442, 0.7524, 0.0847], ["Si", 0.5054, 0.9897, 0.082], ["Ge", 0.743, 0.248, 0.0869], ["Si", 0.4976, 0.5031, 0.0885], ["Ge", 0.7581, 0.7388, 0.0871], ["Si", 0.1157, 0.3596, 0.0523], ["Ge", 0.371, 0.1202, 0.0425], ["Si", 0.1047, 0.8705, 0.0427], ["Ge", 0.3733, 0.6199, 0.0416], ["Si", 0.6111, 0.3745, 0.0468], ["Ge", 0.8718, 0.1176, 0.0441], ["Si", 0.5756, 0.88, 0.0148], ["Ge", 0.8756, 0.6266, 0.0341], ["Si", 0.0199, 0.2272, 0.0068], ["Ge", 0.2124, 0.0159, 0.0025], ["Si", 0.9967, 0.7634, 0.9877], ["Ge", 0.2452, 0.466, 0.0073], ["Si", 0.471, 0.2724, 0.0037], ["Ge", 0.7754, 0.9596, 0.0015], ["Si", 0.5157, 0.6765, 0.9887], ["Ge", 0.7304, 0.4841, 0.9983], ["Si", 0.478, 0.8971, 0.7809], ["N", 0.1845, 0.4563, 0.9454], ["B", 0.6661, 0.597, 0.6883], ["Si", 0.9517, 0.5578, 0.5691], ["N", 0.3134, 0.2926, 0.9064], ["N", 0.3774, 0.5403, 0.6665], ["Si", 0.4436, 0.7102, 0.8998], ["N", 0.3741, 0.7955, 0.6836], ["N", 0.7368, 0.518, 0.5296], ["B", 0.3227, 0.2775, 0.7454], ["N", 0.4545, 0.3283, 0.6426], ["Si", 0.5128, 0.7972, 0.659], ["N", 0.5269, 0.9008, 0.5743], ["N", 0.9712, 0.74, 0.7142], ["N", 0.9322, 0.9539, 0.6941], ["N", 0.0801, 0.8703, 0.5642], ["B", 0.6771, 0.7738, 0.757], ["N", 0.7002, 0.4089, 0.8518], ["N", 0.3947, 0.3683, 0.4652], ["N", 0.583, 0.9355, 0.658], ["N", 0.7182, 0.6479, 0.8382], ["B", 0.14, 0.1531, 0.4966], ["N", 0.7983, 0.3002, 0.7168], ["B", 0.4922, 0.6406, 0.7802], ["N", 0.8926, 0.302, 0.8456], ["Si", 0.4082, 0.4234, 0.8104], ["N", 0.5192, 0.536, 0.8067], ["B", 0.7959, 0.7636, 0.5594], ["N", 0.9014, 0.4485, 0.9174], ["N", 0.6437, 0.0324, 0.4521], ["B", 0.0921, 0.5031, 0.6343], ["N", 0.0537, 0.2562, 0.5982], ["B", 0.7416, 0.4136, 0.7283], ["N", 0.5088, 0.1034, 0.899], ["Si", 0.3783, 0.9681, 0.5802], ["Si", 0.8341, 0.9769, 0.7371], ["N", 0.0302, 0.0402, 0.6298], ["N", 0.3149, 0.9048, 0.7684], ["Si", 0.118, 0.9217, 0.6153], ["N", 0.3739, 0.3062, 0.5569], ["N", 0.0748, 0.2454, 0.518], ["B", 0.5567, 0.4933, 0.9273], ["B", 0.0143, 0.2119, 0.5576], ["Si", 0.7396, 0.9299, 0.48], ["N", 0.1112, 0.5606, 0.8731], ["N", 0.7121, 0.0767, 0.6026], ["Si", 0.5679, 0.0662, 0.9473], ["B", 0.2525, 0.9522, 0.9159], ["N", 0.1082, 0.1323, 0.9761], ["N", 0.8158, 0.8543, 0.8813], ["N", 0.6556, 0.4657, 0.6957], ["B", 0.0206, 0.5759, 0.8443], ["N", 0.7525, 0.2522, 0.9225], ["N", 0.8752, 0.9016, 0.4543], ["Si", 0.1604, 0.9127, 0.5198], ["Si", 0.6143, 0.5382, 0.8489], ["N", 0.2911, 0.2711, 0.7017], ["N", 0.8461, 0.8803, 0.5696], ["N", 0.0849, 0.2577, 0.8942], ["N", 0.5408, 0.5811, 0.482], ["N", 0.7722, 0.4544, 0.7717], ["B", 0.8744, 0.5771, 0.6507], ["B", 0.7576, 0.1682, 0.6287], ["N", 0.1283, 0.96, 0.8153], ["N", 0.092, 0.5641, 0.594], ["N", 0.9486, 0.5879, 0.8135], ["N", 0.18, 0.4047, 0.6412], ["N", 0.0871, 0.6921, 0.955], ["N", 0.9122, 0.7003, 0.5508], ["N", 0.2785, 0.5163, 0.82], ["B", 0.005, 0.0229, 0.8063], ["B", 0.7492, 0.1998, 0.7433], ["N", 0.2697, 0.1729, 0.483], ["B", 0.8041, 0.2583, 0.6753], ["Si", 0.7017, 0.776, 0.8658], ["N", 0.713, 0.2818, 0.6428], ["N", 0.7111, 0.8778, 0.7334], ["Si", 0.8101, 0.0302, 0.5645], ["Si", 0.0548, 0.614, 0.7069], ["N", 0.1904, 0.4422, 0.5375], ["Si", 0.2685, 0.8988, 0.6696], ["N", 0.332, 0.1705, 0.7712], ["B", 0.8426, 0.6993, 0.717], ["N", 0.9685, 0.3348, 0.9729], ["N", 0.485, 0.7182, 0.6112], ["N", 0.4333, 0.2873, 0.8348], ["N", 0.5863, 0.4985, 0.6101], ["N", 0.5294, 0.5719, 0.8929], ["N", 0.2735, 0.9242, 0.6156], ["Si", 0.4613, 0.2569, 0.888], ["Si", 0.0452, 0.3841, 0.9276], ["N", 0.7256, 0.032, 0.9458], ["N", 0.8717, 0.4193, 0.4557], ["Si", 0.3213, 0.3919, 0.6673], ["B", 0.5574, 0.776, 0.5807], ["Si", 0.1674, 0.6168, 0.921], ["N", 0.9984, 0.5444, 0.6635], ["N", 0.6689, 0.709, 0.5625], ["B", 0.2726, 0.1656, 0.6756], ["B", 0.6341, 0.2772, 0.94], ["N", 0.5584, 0.8122, 0.88], ["Si", 0.6456, 0.1366, 0.4939], ["B", 0.1206, 0.6865, 0.4793], ["Si", 0.7724, 0.3347, 0.8086], ["B", 0.9776, 0.1513, 0.6115], ["N", 0.3561, 0.3611, 0.9809], ["B", 0.3102, 0.4191, 0.5558], ["B", 0.3951, 0.8782, 0.9501], ["N", 0.3646, 0.8979, 0.9003], ["B", 0.2216, 0.2406, 0.8807], ["N", 0.2993, 0.9766, 0.5335], ["Si", 0.6235, 0.9859, 0.7104], ["N", 0.2969, 0.6448, 0.8897], ["B", 0.9919, 0.2261, 0.8533], ["N", 0.4998, 0.9505, 0.9727], ["B", 0.9459, 0.0442, 0.6632], ["N", 0.7092, 0.7725, 0.482], ["Si", 0.4816, 0.9568, 0.8716], ["Si", 0.6006, 0.3887, 0.6502], ["N", 0.5786, 0.2029, 0.9725], ["Si", 0.5788, 0.0083, 0.6101], ["N", 0.1588, 0.5545, 0.7333], ["Si", 0.8228, 0.4032, 0.5066], ["B", 0.0802, 0.3772, 0.5282], ["N", 0.7352, 0.0894, 0.7178], ["N", 0.9152, 0.0784, 0.9198], ["N", 0.4886, 0.1438, 0.5018], ["N", 0.4285, 0.7423, 0.9522], ["B", 0.2184, 0.9203, 0.7927], ["Si", 0.0651, 0.1104, 0.924], ["N", 0.9211, 0.1308, 0.568], ["B", 0.8027, 0.1341, 0.93], ["B", 0.15, 0.062, 0.8488], ["B", 0.9602, 0.8195, 0.561], ["N", 0.915, 0.9953, 0.7792], ["Si", 0.3924, 0.2655, 0.5059], ["N", 0.4965, 0.9929, 0.7378], ["Si", 0.808, 0.5933, 0.7956], ["Si", 0.3699, 0.0426, 0.4914], ["Si", 0.7039, 0.5533, 0.5818], ["N", 0.1879, 0.7875, 0.4878], ["N", 0.7182, 0.2142, 0.785], ["N", 0.3862, 0.6299, 0.7534], ["B", 0.1585, 0.2889, 0.6222], ["N", 0.3303, 0.5298, 0.579], ["N", 0.887, 0.8653, 0.9696], ["N", 0.96, 0.433, 0.5349], ["N", 0.7308, 0.0303, 0.52], ["N", 0.2699, 0.9291, 0.9599], ["N", 0.5568, 0.7592, 0.7764], ["N", 0.0928, 0.0273, 0.4877], ["N", 0.3488, 0.3933, 0.7618], ["N", 0.7762, 0.6907, 0.7564], ["N", 0.4854, 0.9839, 0.8221], ["Si", 0.2707, 0.5289, 0.7654], ["N", 0.1556, 0.0173, 0.8962], ["B", 0.1976, 0.5317, 0.5707], ["N", 0.7272, 0.2723, 0.4908], ["N", 0.1187, 0.8454, 0.6646], ["Si", 0.4413, 0.5681, 0.616], ["B", 0.2924, 0.3657, 0.9422], ["Si", 0.8457, 0.9339, 0.9225], ["N", 0.0295, 0.1187, 0.8367], ["B", 0.0096, 0.8486, 0.6918], ["N", 0.2552, 0.1988, 0.6302], ["N", 0.8773, 0.1615, 0.6519], ["Si", 0.3924, 0.2304, 0.6065], ["N", 0.7938, 0.6382, 0.6804], ["B", 0.2394, 0.5755, 0.8568], ["Si", 0.3524, 0.0415, 0.742], ["N", 0.067, 0.5915, 0.4663], ["N", 0.8394, 0.543, 0.608], ["Si", 0.4125, 0.6531, 0.7024], ["Si", 0.6563, 0.6415, 0.5055], ["B", 0.3426, 0.1948, 0.8171], ["N", 0.596, 0.5529, 0.9681], ["N", 0.2835, 0.044, 0.6932], ["N", 0.456, 0.0952, 0.5982], ["Si", 0.8096, 0.3609, 0.8854], ["N", 0.5666, 0.6791, 0.6889], ["N", 0.3976, 0.9354, 0.4542], ["B", 0.8688, 0.4078, 0.9604], ["N", 0.5536, 0.3621, 0.9196], ["N", 0.2494, 0.1614, 0.8464]]}, "definitions": "The barrier for holes is the channel's valence edge less the insulator's, and that for electrons is the insulator's conduction edge less the channel's. By our own rule, the glass's valence edge passes over one filled level for every 20 anions, which in oxides usually puts it 0.2 to 0.7 eV under the highest, and with nitrogen can put it further. Its conduction edge passes over up to as many empty levels that are spread over fewer than ten atoms.", "notes_on_the_results": {"why_null": "Most of this design's stacks have no gap, so charge can cross their interfaces and pin the line-up. The mean barriers are left null, as are those of each stack with no gap."}, "run_times": ["r²SCAN and HSE06 on the channel's crystal in our DFT code (8 atoms): 40 s on 16 vCPUs (AMD EPYC).", "melt, quench and vibrations of the glass with PET-MAD, 6 runs (143 atoms): 3,336 to 3,526 s each on 4 vCPUs (AMD EPYC).", "r²SCAN relaxation of the glass in our DFT code, 5 runs (143 atoms): 139 to 373 s each on 16 vCPUs (AMD EPYC, Intel Xeon).", "levels of the glass in our DFT code, once with HSE06 and twice with dielectric-dependent PBE0, 5 runs (143 atoms): 157 to 304 s each on 16 vCPUs (AMD EPYC).", "r²SCAN relaxation of the glass in our DFT code, with no result: 268 s on 16 vCPUs (AMD EPYC).", "melt and quench of the insulator on the channel with PET-MAD, 10 runs (272 atoms): 706 to 1,615 s each on 16 vCPUs (AMD EPYC, Intel Xeon).", "r²SCAN relaxation of the stack in our DFT code, 10 runs (272 atoms): 162 to 262 s each on 16 vCPUs (AMD EPYC, Intel Xeon)."]}